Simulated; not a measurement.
{"formula": "Sc3Ni2Zn3", "space_group": "P-62m", "property": "surface energy and work function", "of": {"face": "(1 1 -2 1)", "terminations": ["2 Ni, with 2 Sc at 0.20 Å beneath it as cut", "Zn, with Sc at 0.49 Å beneath it as cut"]}, "method": {"name": "r²SCAN on a slab", "program": "dft", "known_error": "In our r²SCAN tests, work functions were 0.2 eV too low on average and up to 0.7 (37 faces of 16 crystals), and five elements' mean surface energies within 21% of measurement; compounds' are untested."}, "notes": ["The slab has no spin, so any moment that Ni would take up at the face is left out.", "The surface stress is rough: in our test on one face of a metal, it went from 0.8 to 1.9 N/m with the mesh and the thickness.", "The cut breaks 16.2 Sc–Zn (2.91 to 2.95 Å), 12.6 Sc–Sc (3.35 to 3.51 Å), 10.8 Sc–Ni (2.63 Å), 3.6 Ni–Zn (2.66 Å) and 3.6 Zn–Zn (2.70 Å) bonds per nm², for the two new faces together.", "The slab's two sides differ, so its energy and stress are their means, and any pair of numbers is in the order of the terminations.", "The slab is bare and stoichiometric. A learned potential (PET-OMat) chose its cut and starting positions, from which r²SCAN relaxed it, with its middle held. A reconstruction may have been missed, and no other thickness was tried."], "values": {"mean_surface_energy_J_per_m2": 1.36, "work_function_eV": [3.71, 3.69], "mean_tensile_surface_stress_averaged_over_directions_N_per_m": 0.9, "outer_atoms_move_out_from_slab_middle_A": [{"Ni": -0.26}, {"Zn": -0.35}]}, "structure": {"cell": {"a": 6.737, "c": 3.35}, "sites": [["Sc", "3f", 0.4157, 0, 0], ["Ni", "2d", "1/3", "2/3", 0.5], ["Zn", "3g", 0.7686, 0, 0.5]], "relaxed_in": "r²SCAN", "starting_structure": "a calculated one from the Alexandria database", "slab": {"atoms": 40, "thickness_A": 11.9, "surface_cell": {"a": 7.52, "b": 7.52, "gamma": 101.7}}}, "ground_state": {"method": "r²SCAN", "program": "dft", "energy_above_hull_meV_per_atom": 45, "magnetic_order": "none"}, "notes_on_the_results": {"notes": ["Another cut of this face gives 1.38 J/m², as the mean of its two sides."]}, "run_times": {"this_property": ["The learned potential PET-OMat, first guess at the structure, which DFT may not use (8 atoms): 8 s on 4 vCPUs (Intel Xeon).", "The learned potential PET-OMat, screening and relaxations of candidate slabs, 3 runs (at most 112 atoms): from 72 s (1 face) to 4.1 min (9 faces) on 16 vCPUs (AMD EPYC), summing to 6.7 min.", "r²SCAN relaxation in a fixed cell, 5 runs (cell with vacuum): from 46 s (40 atoms, 25 k-points, 5 steps) to 1.9 min (48 atoms, 33 k-points, 4 steps) on 16 vCPUs, summing to 6.5 min.", "r²SCAN relaxation in a fixed cell (24 atoms, 66 k-points, cell with vacuum, 4 steps): 5 s on one H100 GPU.", "r²SCAN single point, 7 runs: from 48 s (40 atoms, 64 k-points, cell with vacuum) to 2.7 min (48 atoms, 85 k-points, cell with vacuum) on 16 vCPUs, summing to 9.7 min.", "r²SCAN single point, 3 runs (8 atoms): from 62 s (1,700 k-points) to 2.3 min (1,836 k-points) on 4 vCPUs (Intel Xeon), summing to 5.2 min.", "Together these used 6.5 vCPU-hours and 5 s of an H100.", "These runs were for 6 cuts of its faces together."]}}